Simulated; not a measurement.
{"material": "amorphous In₆₂Zn₂₄Al₁₄ oxide", "family": "amorphous oxide semiconductors", "design": {"base": "In", "second": "Al", "second_percent": 14, "third": "Zn", "third_percent": 24, "fourth": null, "fourth_percent": 0}, "nominal_atomic_percent": {"Al": 5.88, "In": 26.05, "O": 57.98, "Zn": 10.08}, "method": "The learned potential PET-MAD-S 1.6 cooled 6 melts of about 100 atoms (starting temperature 3200 to 3500 K) at 69 to 210 K/ps, with its pressure corrected to DFT's, to 45% of their starting temperature, and then to 300 K in a few ps. r²SCAN+rVV10 then relaxed each glass's atoms and volume at 0 K. Springs kept the hot anions from pairing. So fast a quench leaves more disorder than a real glass has, and the composition may really crystallise or unmix. VASP then calculated the cells in r²SCAN+rVV10 at one k-point, without spin. A cell counts as relaxed if no force is over 0.15 eV/Å. A learned potential proposes how the ions follow a strain or a field, and directions in which it slides are pinned. That can leave one cell's modulus a fifth too high. The moduli are Voigt's averages, an upper bound. Neighbours are counted within 1.32 times the cation's usual distance to its three nearest anions, and their means are over the cations. The mean bond length averages each kind of bond's median. The formation energy is from the elements' crystals and molecules, whose runs had their own cutoff and k-meshes, with no correction. The electrons' responses are plain r²SCAN's. ε∞ is from our DFT code, by perturbation theory on a 3×3×3 mesh, with the cells as VASP had relaxed them. The ions' part of κ is VASP's, with Born charges from a finite field at one k-point. The spectrum is VASP's, of independent electrons on a 3×3×3 mesh, with the empty bands raised by HSE06's shift. Tauc's line is fitted where α is 30,000 to 200,000 per cm, and no gap is given where it ends well below the cells' lowest transitions. The index is at 633 nm, from our DFT code's ε∞, with that spectrum's dispersion.", "check_against_measurements": {"summary": "Against measurements on dense films and bulk glasses of oxides and oxynitrides, this method's mean error, and its root-mean-square error in a change, were: density 1% low and 5% (45 cases); Young's modulus 18% low and 21% (29 cases); index 1% high and 3% (34 cases); dielectric constant κ 3% low and 37% (76 cases); Tauc gap 13% low and 23% (31 cases, and 1 with no value). Over amorphous materials of all sorts, they were 1% high and 2% for 50 bond lengths, and 1% high and 13% for 53 coordination numbers. No formation energy or thermal conductivity was compared. Those cases had ε∞ from VASP's finite field at one k-point, so the index and κ with our DFT code's ε∞ haven't been compared with measurements.", "properties": {"density": {"bar": "met", "least_change_taken_as_resolved": "12%"}, "Young's modulus": {"bar": "missed, with an error in a change of 21% (23% among films), against a bar of 11% and 64% for predicting no change", "least_change_taken_as_resolved": "26%"}, "refractive index": {"bar": "missed, with an error in a change of 4.1% among films, against a bar of 3.5% and 19% for predicting no change", "least_change_taken_as_resolved": "7%"}, "dielectric constant κ": {"bar": "missed, with an error in a change of 37% (45% among films), against a bar of 15% and 90% for predicting no change", "least_change_taken_as_resolved": "57%"}, "mean bond length": {"bar": "missed, with an error in a change of 2.7% among films, against a bar of 2% and 22% for predicting no change", "least_change_taken_as_resolved": "4%"}, "mean coordination number": {"bar": "missed, with an error in a change of 13% (15% among films), against a bar of 10% and 69% for predicting no change", "least_change_taken_as_resolved": "17%"}}}, "density_g_per_cm3": {"mean": 6.231, "standard_error": 0.02, "cells": 6}, "youngs_modulus_gpa": {"mean": 108.38, "standard_error": 2.37, "cells": 6}, "refractive_index": {"mean": 2.115, "standard_error": 0.005, "cells": 4}, "static_dielectric_constant": {"mean": 14.841, "standard_error": 0.673, "cells": 4}, "mean_coordination": {"mean": 5.21, "standard_error": 0.021, "cells": 6}, "mean_bond_length_angstrom": {"mean": 2.086, "standard_error": 0.005, "cells": 6}, "formation_energy_ev_per_atom": {"mean": -1.939, "standard_error": 0.007, "cells": 6}, "reuss_lower_bound_on_youngs_modulus_gpa": 94.131, "neighbours": {"Al": {"O": {"number": 4.389, "median_distance_angstrom": 1.786}}, "In": {"O": {"number": 5.635, "median_distance_angstrom": 2.16}}, "O": {"Al": {"number": 0.454, "median_distance_angstrom": 1.786}, "In": {"number": 2.526, "median_distance_angstrom": 2.16}, "Zn": {"number": 0.793, "median_distance_angstrom": 2.02}}, "Zn": {"O": {"number": 4.6, "median_distance_angstrom": 2.02}}}, "notes_on_the_results": {"remarks": ["1 of the 6 melts showed Bragg peaks at first, and ended amorphous only when cooled again, faster.", "HSE06's highest filled and lowest empty levels at Γ, which may be a defect's, lie 2.36, 2.18, 2.12, 2.31 eV apart in the cells. It puts the six levels on each side of the gap 1.14 eV further apart, on average, than r²SCAN does.", "No Tauc gap is given, since the fitted line ends below the cells' lowest transitions.", "The cells' own indices are 2.102, 2.121, 2.124, 2.114, and those cells' mean density is 6.208 g/cm³."]}, "run_times": ["r²SCAN response to a field in our DFT code, 4 runs (100 atoms): 26 to 29 s each on one H100."]}